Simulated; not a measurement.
{"formula": "Co8IrS8", "space_group": "Fm-3m", "property": "band gap", "method": {"name": "HSE06, without phonons or spin–orbit coupling", "program": "dft", "known_error": "In our tests HSE06 left no gap in two magnets that are measured to have one of about 1 eV or more."}, "notes": ["The calculation keeps the crystal's symmetry, so it could miss a gap that needs orbitals or charges to order, or atoms to pair."], "caution": "Some of these results are doubtful; see the notes after them.", "values": {"band_gap_eV": 0.0, "sizes_of_the_largest_moments_within_atomic_spheres_μB": {"Co": 1.98, "S": 0.11}}, "structure": {"cell": {"a": 9.816}, "sites": [["Co", "32f", 0.3741, 0.3741, 0.3741], ["Ir", "4a", 0, 0, 0], ["S", "8c", 0.25, 0.25, 0.25], ["S", "24e", 0.2429, 0, 0]], "relaxed_in": "r²SCAN", "starting_structure": "a guess, made by putting other elements into another crystal's structure, and relaxing or resizing it with learned potentials"}, "ground_state": {"method": "r²SCAN", "program": "dft", "energy_above_hull_meV_per_atom": 29, "band_gap_eV": 0.0, "band_gap_with_spin_orbit_eV": 0.0, "magnetic_order": "antiferromagnetic", "kind_of_order_is_decided_in_this_method": false}, "notes_on_the_results": {"notes": ["HSE06's state is the lower of two that were found with the d or f orbitals filled differently, by 64 meV per atom.", "The moments change markedly in HSE06: one on Co is 1.98 μB, against 0.43 μB in r²SCAN.", "HSE06's run for the gap ends with other moments than the ground state's: the net moment per formula unit goes from 0.00 to 0.84 μB.", "The remaining notes are on the crystal's structure and ground state.", "The magnetic order is undecided, since the lowest states are too close to rank with confidence. DFT often gives a metal weak moments that the real one lacks, so this one's may not be real."]}, "run_times": {"this_property": ["HSE06 single point with band energies (17 atoms, 75 k-points, bands at 8 k-points, spin-polarised): 28 min on 16 vCPUs (AMD EPYC).", "PBEsol+U single point, 3 runs (17 atoms, 16 k-points, spin-polarised): 12 to 59 s each on 4 vCPUs (AMD EPYC), summing to 85 s.", "PBEsol+U search for the lowest filling of the orbitals (17 atoms, 16 k-points, spin-polarised, light settings): 5.0 min on 4 vCPUs (AMD EPYC).", "PBEsol+U single point (17 atoms, 16 k-points, spin-polarised): 2.8 min on 4 vCPUs (AMD EPYC).", "HSE06 single point with band energies (17 atoms, 75 k-points, bands at 8 k-points, spin-polarised): 6.7 min on 16 vCPUs (AMD EPYC).", "Together these used 9.9 vCPU-hours."]}}